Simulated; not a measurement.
{"material": "amorphous Hf₀.₇Ti₀.₃O₂ on GaN", "family": "amorphous insulators on GaN and silicon carbide", "design": {"channel": "GaN", "host": "Hf", "guest": "Ti", "share": 0.3, "nitrogen": 0}, "what": "one cell of amorphous Hf₀.₇Ti₀.₃O₂", "formula": "Hf23Ti10O66", "method": "Quenched from the melt with the learned potential PET-MAD, which also gave the vibrations, and relaxed with its cell in r²SCAN (our DFT code). The gap with vibrations is from one snapshot, so its difference from the gap at rest is noisy. A gap is at Γ. It passes over one filled level for every 20 anions, and up to as many empty ones that are spread over fewer than ten atoms. The optical permittivity is from r²SCAN in VASP.", "check_against_measurements": {"summary": "Barriers for holes were compared with 18 photoemission values from three groups, mostly of simple oxides on GaN. A change of insulator within one group's values was 0.63 eV off, against 1.03 eV for predicting no change, but among the metal oxides alone it was hardly better than predicting no change. Barriers for electrons failed the same check (1.6 eV off, no better than no change), and oxynitrides, the interface's own dipole and the other properties are unchecked.", "properties": {"barrier for holes": {"bar": "missed, with an error in a change of 0.63 eV, where 0.5 was allowed and predicting no change gives 1.03", "least_change_taken_as_resolved": "0.65 eV"}}, "failed": {"barrier for electrons": "an error in a change of 1.63 eV, against a bar of 0.50 and 1.60 for predicting no change"}}, "known_limit": "Against 12 measured cases on GaN and SiC, ten of this method's conduction edges were within about 0.8 eV, as often high as low. MgO's was about 3 eV too low, and that of an oxide of Al and Ti 1.5 eV too high. So a change in the barrier for electrons between insulators was no better than predicting none.", "caveats": ["By our own rule, a cell is partly crystallised if its cations' strongest Bragg peak is over half a perfect crystal's. Glassy ones have 0.15 to 0.4 of it, and some lie between.", "The hybrid's gaps of these glasses can miss those of real films by about 2 eV either way. Silica's is 9.9 eV against a measured 8.9 (Afanas'ev and Stesmans, 2000), and MgO's barriers on GaN are 2.3 eV for holes and 0.1 for electrons, against a measured 1.2 and 2.8 (Supardan and colleagues, 2019)."], "quench_ps": 14.1, "partly_crystallised": false, "density_g_cm3": 7.895, "optical_permittivity_zz": 4.62, "gap_ev": {"r2scan": 3.653, "hse06": 4.881, "dielectric_dependent_pbe0": 5.326, "dielectric_dependent_pbe0_with_vibrations": 4.808}, "cations": {"Hf": {"anions_around": 6.696, "median_bond_angstrom": 2.126}, "Ti": {"anions_around": 6.0, "median_bond_angstrom": 1.943}}, "largest_force_left_ev_angstrom": 0.02, "structure_from_learned_potential": {"lattice_angstrom": [[10.665, 0.0, 0.0], [0.0, 10.665, 0.0], [0.0, 0.0, 10.665]], "sites_fractional": [["O", 0.3335, 0.374, 0.3738], ["O", 0.3945, 0.5364, 0.9584], ["O", 0.8954, 0.3112, 0.4481], ["Hf", 0.4411, 0.0227, 0.2107], ["Hf", 0.939, 0.6819, 0.4039], ["O", 0.5503, 0.1934, 0.2795], ["Ti", 0.4297, 0.9079, 0.7762], ["Hf", 0.903, 0.9334, 0.2119], ["O", 0.5783, 0.7747, 0.5068], ["O", 0.4275, 0.7517, 0.858], ["Ti", 0.2935, 0.2167, 0.4928], ["O", 0.0338, 0.7842, 0.2705], ["O", 0.4742, 0.5255, 0.6543], ["Hf", 0.415, 0.6957, 0.0624], ["O", 0.5617, 0.4282, 0.846], ["O", 0.9949, 0.6892, 0.7661], ["O", 0.0324, 0.9056, 0.072], ["Ti", 0.4229, 0.2979, 0.2499], ["O", 0.3598, 0.7046, 0.4671], ["O", 0.5968, 0.2231, 0.7564], ["Hf", 0.1907, 0.8399, 0.186], ["Hf", 0.1634, 0.3844, 0.7962], ["O", 0.1217, 0.2274, 0.4563], ["O", 0.9835, 0.5341, 0.522], ["O", 0.6073, 0.6803, 0.9938], ["O", 0.4784, 0.4513, 0.1776], ["O", 0.56, 0.4935, 0.4184], ["O", 0.0635, 0.7703, 0.532], ["Hf", 0.7225, 0.19, 0.1577], ["O", 0.2184, 0.7608, 0.011], ["Ti", 0.1485, 0.1562, 0.2212], ["O", 0.7628, 0.5288, 0.119], ["Hf", 0.6428, 0.61, 0.5605], ["O", 0.3174, 0.9009, 0.3151], ["Hf", 0.6599, 0.8992, 0.0057], ["Hf", 0.4094, 0.8929, 0.4887], ["Ti", 0.4558, 0.3791, 0.9891], ["O", 0.5387, 0.6701, 0.2455], ["O", 0.3182, 0.8308, 0.653], ["Hf", 0.377, 0.5645, 0.3487], ["O", 0.4755, 0.8706, 0.0902], ["O", 0.6118, 0.2949, 0.0264], ["Ti", 0.4665, 0.337, 0.6927], ["Hf", 0.8972, 0.5377, 0.6912], ["Hf", 0.6941, 0.3139, 0.4729], ["Hf", 0.0623, 0.4095, 0.4038], ["O", 0.0002, 0.3881, 0.7179], ["O", 0.1179, 0.1856, 0.8351], ["O", 0.839, 0.8578, 0.3886], ["O", 0.8184, 0.7929, 0.9342], ["O", 0.3158, 0.0607, 0.5243], ["O", 0.2931, 0.664, 0.2089], ["O", 0.821, 0.161, 0.8181], ["O", 0.3535, 0.3004, 0.8654], ["O", 0.3123, 0.1585, 0.301], ["O", 0.0867, 0.1504, 0.059], ["Hf", 0.2139, 0.671, 0.5896], ["Hf", 0.9351, 0.1266, 0.4521], ["O", 0.2015, 0.5442, 0.4417], ["O", 0.2643, 0.0212, 0.1162], ["Ti", 0.6638, 0.0576, 0.6875], ["O", 0.8534, 0.2924, 0.0418], ["O", 0.8246, 0.036, 0.0506], ["O", 0.5081, 0.2784, 0.5405], ["O", 0.2167, 0.5529, 0.73], ["O", 0.7167, 0.3549, 0.2836], ["O", 0.0058, 0.9287, 0.8268], ["O", 0.7431, 0.1437, 0.5409], ["O", 0.5153, 0.9843, 0.6305], ["O", 0.0514, 0.0422, 0.3006], ["O", 0.7667, 0.93, 0.6819], ["O", 0.7382, 0.4414, 0.6071], ["O", 0.9812, 0.5284, 0.277], ["O", 0.9862, 0.0168, 0.5835], ["O", 0.5454, 0.9525, 0.3524], ["O", 0.1073, 0.4202, 0.9721], ["O", 0.8208, 0.0962, 0.2917], ["Hf", 0.2573, 0.1453, 0.9545], ["Hf", 0.9344, 0.8559, 0.6586], ["O", 0.589, 0.9661, 0.8471], ["O", 0.0803, 0.3197, 0.2263], ["O", 0.8095, 0.4907, 0.8655], ["O", 0.8263, 0.6936, 0.5827], ["Hf", 0.9735, 0.4389, 0.0985], ["O", 0.3289, 0.0106, 0.8562], ["Hf", 0.0382, 0.7666, 0.9385], ["Hf", 0.9628, 0.0902, 0.9162], ["Ti", 0.5089, 0.601, 0.81], ["Hf", 0.7263, 0.3148, 0.8765], ["O", 0.655, 0.6528, 0.7502], ["O", 0.5981, 0.0578, 0.0997], ["O", 0.9574, 0.6219, 0.0274], ["O", 0.7484, 0.6243, 0.3675], ["Hf", 0.6609, 0.8052, 0.3368], ["O", 0.7455, 0.8318, 0.169], ["O", 0.2938, 0.3096, 0.6443], ["Ti", 0.775, 0.6309, 0.9724], ["Ti", 0.654, 0.5196, 0.2518], ["O", 0.3599, 0.2536, 0.0898]]}, "structure_after_r2scan": {"lattice_angstrom": [[10.274, -0.278, -0.118], [-0.278, 10.645, -0.19], [-0.118, -0.19, 10.859]], "sites_fractional": [["O", 0.293, 0.4211, 0.2904], ["O", 0.3922, 0.5261, 0.9738], ["O", 0.9006, 0.3161, 0.4576], ["Hf", 0.4547, 0.0355, 0.2353], ["Hf", 0.9349, 0.696, 0.4047], ["O", 0.5716, 0.2036, 0.2915], ["Ti", 0.4348, 0.8962, 0.7852], ["Hf", 0.9049, 0.9361, 0.2165], ["O", 0.518, 0.7197, 0.4597], ["O", 0.4198, 0.754, 0.882], ["Ti", 0.2962, 0.196, 0.5069], ["O", 0.0297, 0.7947, 0.278], ["O", 0.4765, 0.4935, 0.633], ["Hf", 0.4102, 0.6937, 0.0653], ["O", 0.5523, 0.4357, 0.8392], ["O", 0.0311, 0.6909, 0.7537], ["O", 0.0339, 0.9008, 0.0799], ["Ti", 0.4323, 0.3276, 0.2666], ["O", 0.2725, 0.7271, 0.4508], ["O", 0.5983, 0.2265, 0.7389], ["Hf", 0.193, 0.8465, 0.1922], ["Hf", 0.1742, 0.3821, 0.8174], ["O", 0.128, 0.2352, 0.4439], ["O", 0.0047, 0.5545, 0.5236], ["O", 0.6118, 0.6859, 0.9929], ["O", 0.5265, 0.4217, 0.1532], ["O", 0.5437, 0.4484, 0.385], ["O", 0.0533, 0.7882, 0.5363], ["Hf", 0.7317, 0.1949, 0.1498], ["O", 0.2234, 0.7659, 0.0181], ["Ti", 0.1542, 0.1747, 0.2299], ["O", 0.775, 0.5241, 0.1088], ["Hf", 0.6294, 0.6074, 0.5634], ["O", 0.3166, 0.9198, 0.3235], ["Hf", 0.6611, 0.8972, 0.0099], ["Hf", 0.3896, 0.887, 0.4952], ["Ti", 0.4661, 0.3714, 0.9915], ["O", 0.5315, 0.6395, 0.2311], ["O", 0.3236, 0.8038, 0.6627], ["Hf", 0.3667, 0.5934, 0.3612], ["O", 0.5032, 0.8558, 0.1413], ["O", 0.6197, 0.2749, 0.9994], ["Ti", 0.4609, 0.3285, 0.6885], ["Hf", 0.8994, 0.538, 0.6813], ["Hf", 0.6883, 0.3015, 0.4501], ["Hf", 0.0738, 0.4165, 0.4044], ["O", 0.0166, 0.4042, 0.7205], ["O", 0.1182, 0.1947, 0.8513], ["O", 0.8245, 0.861, 0.384], ["O", 0.8274, 0.7927, 0.9233], ["O", 0.2866, 0.0402, 0.5407], ["O", 0.2878, 0.6765, 0.2149], ["O", 0.8175, 0.1601, 0.8083], ["O", 0.3564, 0.2846, 0.8708], ["O", 0.3274, 0.1772, 0.3203], ["O", 0.0953, 0.144, 0.0685], ["Hf", 0.1891, 0.6594, 0.6064], ["Hf", 0.9394, 0.1324, 0.4521], ["O", 0.2358, 0.5076, 0.4927], ["O", 0.2853, 0.0196, 0.1225], ["Ti", 0.6703, 0.0589, 0.6797], ["O", 0.8671, 0.2922, 0.024], ["O", 0.8253, 0.0343, 0.0518], ["O", 0.4822, 0.2567, 0.5286], ["O", 0.2732, 0.5532, 0.7547], ["O", 0.7522, 0.3596, 0.2735], ["O", 0.0119, 0.9419, 0.8344], ["O", 0.7385, 0.1429, 0.5346], ["O", 0.5123, 0.9725, 0.6355], ["O", 0.0616, 0.0488, 0.3016], ["O", 0.765, 0.9287, 0.6706], ["O", 0.7329, 0.4452, 0.5873], ["O", 0.9981, 0.5418, 0.2847], ["O", 0.9879, 0.0326, 0.5872], ["O", 0.5504, 0.9493, 0.3773], ["O", 0.1144, 0.4284, 0.9838], ["O", 0.8245, 0.1029, 0.287], ["Hf", 0.2672, 0.1347, 0.9664], ["Hf", 0.9429, 0.8721, 0.664], ["O", 0.5989, 0.9637, 0.8525], ["O", 0.0557, 0.3167, 0.2291], ["O", 0.8007, 0.507, 0.8451], ["O", 0.8157, 0.6925, 0.5981], ["Hf", 0.9769, 0.4507, 0.1056], ["O", 0.3286, 0.0004, 0.8578], ["Hf", 0.0447, 0.7758, 0.9362], ["Hf", 0.9579, 0.1044, 0.9211], ["Ti", 0.4577, 0.5904, 0.7986], ["Hf", 0.7281, 0.3187, 0.861], ["O", 0.5836, 0.6872, 0.7232], ["O", 0.5943, 0.0591, 0.1034], ["O", 0.9667, 0.627, 0.0204], ["O", 0.7384, 0.6268, 0.3686], ["Hf", 0.6386, 0.798, 0.3126], ["O", 0.7538, 0.8175, 0.1614], ["O", 0.2833, 0.2925, 0.6549], ["Ti", 0.7771, 0.6352, 0.9705], ["Ti", 0.6675, 0.5098, 0.242], ["O", 0.3652, 0.2538, 0.1001]]}, "run_times": ["r²SCAN and HSE06 on the channel's crystal in our DFT code (4 atoms): 11 s on 16 vCPUs (Intel Xeon).", "melt, quench and vibrations of the glass with PET-MAD, 6 runs (99 atoms): 1,071 to 1,687 s each on 4 vCPUs (AMD EPYC, Intel Xeon).", "r²SCAN relaxation of the glass in our DFT code, 6 runs (99 atoms): 210 to 593 s each on 16 vCPUs (AMD EPYC).", "levels of the glass in our DFT code, once with HSE06 and twice with dielectric-dependent PBE0, 6 runs (99 atoms): 359 to 707 s each on 16 vCPUs (AMD EPYC, Intel Xeon).", "melt and quench of the insulator on the channel with PET-MAD, 10 runs (285 atoms): 760 to 2,083 s each on 16 vCPUs (AMD EPYC, Intel Xeon).", "r²SCAN relaxation of the stack in our DFT code, 10 runs (375 atoms): 418 to 1,786 s each on 16 vCPUs (AMD EPYC, Intel Xeon)."]}